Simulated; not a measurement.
{"formula": "Sr6Ge2ON", "space_group": "Fm-3m", "property": "electric field gradients and quadrupole couplings", "method": {"name": "r²SCAN+rVV10", "program": "dft", "known_error": "In our tests on 74 crystals, 83 quadrupole couplings of various elements lay typically 10% from the measured ones, and within 25% four times in five, though small ones can be far off."}, "notes": ["The gradients are for atoms at rest. Vzz is the tensor's principal value of largest size. A coupling is the size of eQVzz/h, for the isotope's tabulated quadrupole moment Q (Stone, IAEA, INDC(NDS)-0833, 2021)."], "values": {"sites": {"Sr": {"Vzz_1e21_V_per_m2": -15.0, "asymmetry": 0.0, "Vzz_axis": "along ⟨100⟩ (along its bonds to N and O)", "isotope": "87Sr", "quadrupole_coupling_size_MHz": 111, "highest_NQR_line_MHz": 18.5}, "Ge": {"Vzz_1e21_V_per_m2": 0.0}, "O": {"Vzz_1e21_V_per_m2": 0.0}, "N": {"Vzz_1e21_V_per_m2": 0.0}}}, "structure": {"cell": {"a": 10.14}, "sites": [["Sr", "24e", 0.2514, 0, 0], ["Ge", "8c", 0.25, 0.25, 0.25], ["O", "4a", 0, 0, 0], ["N", "4b", 0.5, 0.5, 0.5]], "relaxed_in": "r²SCAN+rVV10", "starting_structure": "a calculated one from the Alexandria database"}, "ground_state": {"method": "r²SCAN+rVV10", "program": "dft", "energy_above_hull_meV_per_atom": 6, "magnetic_order": "none"}, "notes_on_the_results": {"notes": ["Among the atoms of Sr, Vzz lies along 3 different directions."]}, "run_times": {"this_property": ["r²SCAN+rVV10 single point with electric field gradients (10 atoms, 12×12×12 k-mesh): 11 s on 16 vCPUs (AMD EPYC).", "r²SCAN+rVV10 single point with electric field gradients (10 atoms, 9×9×9 k-mesh): 16 s on 4 vCPUs (AMD EPYC).", "Together these used 4.0 vCPU-minutes."]}}